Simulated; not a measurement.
{"material": "Sc(0001) on TiB(210) (FeB structure)", "family": "metal films on borides", "design": {"metal": "Sc(0001)", "substrate": "TiB(210)"}, "interface": "Sc(0001) on TiB(210) (FeB structure)", "metal_structure": "hcp", "model": "A clean film on a clean face, at 0 K. It is strained to a common cell with at least six of its atoms to a layer, and never to a smaller one or a multiple of that, even where the two lattices match, so it usually meets the face at many different sites. The work of adhesion is the work to part them, or twice the metal's surface energy if that is less. The contact angle follows from it by the Young–Dupré equation.", "method": "r²SCAN+rVV10 with PAW at 450 eV, in the DFT code. The learned potential PET-MAD searched for the face's reconstruction and the film's placing, and DFT relaxed the lowest that it found, with the ceramic's lower half held and the film's outer layers rigid. There is no dipole correction. Each material's crystal and surface energy, and an insulator's band edges, were calculated once beforehand, and aren't among this design's timed runs.", "check_against_measurements": {"summary": "The work of adhesion was compared with published wetting, mostly read at second hand (Samsonov 1973, Passerone 2006 and 2007, and others). Nearly all is of liquid drops, whose works were divided by 0.78, the median ratio of the liquids' measured tensions to the calculated surface energies. On 18 pairs, changes were 1.21 J/m² off, against 1.36 for predicting none. All 18 were calculated to wet fully, though 13 were measured at over 90°, perhaps on oxidised faces. Each value is then twice the metal's surface energy, whatever the substrate. With one disputed pair, Cu on TiB₂, the method is no better than predicting no change. The height is unchecked. Those pairs are all on TiB₂, ZrB₂ and HfB₂, so the other borides are unchecked, as are films of Sb, Bi and compounds.", "properties": {"work of adhesion": {"bar": "missed, with an error in a change of 1.21 J/m² where at most 0.45 was allowed, and 55% of signs right where 80% were needed", "least_change_taken_as_resolved": "1.3 J/m²"}}}, "caution": "Some of these results are doubtful; see the notes after them.", "work_of_adhesion_J_per_m2": 3.0, "work_to_part_J_per_m2": 3.37, "work_to_part_before_sides_relax_J_per_m2": 3.85, "work_to_part_by_PET_MAD_J_per_m2": 3.06, "given_back_as_sides_relax_J_per_m2": {"film": 0.38, "ceramic": 0.09}, "contact_angle_degrees": 0, "metal_surface_energy_J_per_m2": 1.5, "ceramic_surface_energy_mean_of_both_faces_J_per_m2": 3.15, "first_layer_above_highest_ceramic_atom_angstrom": 1.91, "first_layer_to_nearest_ceramic_atom": {"Sc–B": {"least_angstrom": 2.31, "mean_angstrom": 2.56, "film_atoms": 12, "film_atoms_near_the_least": 9, "near_means_within_angstrom": 0.35}, "Sc–Ti": {"least_angstrom": 2.73, "mean_angstrom": 2.95, "film_atoms": 12, "film_atoms_near_the_least": 10, "near_means_within_angstrom": 0.35}}, "in_the_top_angstrom_of_a_cell_of_the_bare_face": "4 B and 4 Ti", "area_angstrom2": 117.6, "film_principal_strains": [0.0502, -0.022], "angle_as_laid_between_film_shortest_in_plane_bond_and_face_shortest_repeat_degrees": 0.0, "k_mesh": [3, 2, 1], "crystals": ["TiB is indexed in Pnma, with a = 6.091 Å, b = 3.044 Å, c = 4.550 Å, as DFT relaxed it. It started from the Crystallography Open Database's entry 9008946, which PET-MAD relaxed first."], "structure_relaxed_by_PET_MAD": {"cell_angstrom": [[-8.612, 4.55, 0.0], [-8.612, -9.1, 0.0], [0.0, 0.0, 28.059]], "elements": ["B", "B", "B", "B", "B", "B", "Ti", "Ti", "Ti", "Ti", "Ti", "Ti", "Ti", "Ti", "Ti", "Ti", "Ti", "Ti", "B", "B", "B", "B", "B", "B", "B", "B", "B", "B", "B", "B", "Ti", "Ti", "Ti", "Ti", "Ti", "Ti", "Ti", "Ti", "Ti", "Ti", "Ti", "Ti", "B", "B", "B", "B", "B", "B", "B", "B", "B", "B", "B", "B", "Ti", "Ti", "Ti", "Ti", "Ti", "Ti", "Ti", "Ti", "Ti", "Ti", "Ti", "Ti", "B", "B", "B", "B", "B", "B", "B", "B", "B", "B", "B", "B", "Ti", "Ti", "Ti", "Ti", "Ti", "Ti", "Ti", "Ti", "Ti", "Ti", "Ti", "Ti", "B", "B", "B", "B", "B", "B", "Sc", "Sc", "Sc", "Sc", "Sc", "Sc", "Sc", "Sc", "Sc", "Sc", "Sc", "Sc", "Sc", "Sc", "Sc", "Sc", "Sc", "Sc", "Sc", "Sc", "Sc", "Sc", "Sc", "Sc", "Sc", "Sc", "Sc", "Sc", "Sc", "Sc", "Sc", "Sc", "Sc", "Sc", "Sc", "Sc", "Sc", "Sc", "Sc", "Sc", "Sc", "Sc", "Sc", "Sc", "Sc", "Sc", "Sc", "Sc"], "positions_angstrom": [[-11.131, -2.766, 5.5], [-11.131, -7.316, 5.5], [-11.131, 1.784, 5.5], [-15.437, -4.058, 5.5], [-6.825, 0.492, 5.5], [-6.825, -4.058, 5.5], [-13.141, -3.98, 5.612], [-4.529, 0.57, 5.612], [-4.529, -3.98, 5.612], [-8.835, -2.845, 5.612], [-8.835, -7.394, 5.612], [-8.835, 1.705, 5.612], [-10.568, -0.565, 6.034], [-10.568, -5.115, 6.034], [-1.956, -0.565, 6.034], [-6.262, -6.26, 6.034], [-6.262, 2.84, 6.034], [-6.262, -1.71, 6.034], [-12.479, -1.845, 6.2], [-12.479, -6.395, 6.2], [-3.867, -1.845, 6.2], [-8.173, -4.98, 6.2], [-8.173, 4.12, 6.2], [-8.173, -0.43, 6.2], [-13.329, -2.724, 7.527], [-4.717, 1.826, 7.527], [-4.717, -2.724, 7.527], [-9.023, -4.101, 7.527], [-9.023, -8.651, 7.527], [-9.023, 0.449, 7.527], [-15.293, -3.989, 7.739], [-6.681, 0.561, 7.739], [-6.681, -3.989, 7.739], [-10.987, -2.836, 7.739], [-10.987, -7.386, 7.739], [-10.987, 1.714, 7.739], [-12.69, -0.557, 8.168], [-12.69, -5.107, 8.168], [-4.078, -0.557, 8.168], [-8.384, -6.268, 8.168], [-8.384, 2.832, 8.168], [-8.384, -1.718, 8.168], [-10.354, -0.454, 8.35], [-10.354, -5.004, 8.35], [-1.742, -0.454, 8.35], [-6.048, -6.37, 8.35], [-6.048, 2.729, 8.35], [-6.048, -1.82, 8.35], [-15.47, -2.729, 9.672], [-6.855, 1.816, 9.713], [-6.86, -2.728, 9.709], [-11.154, -4.1, 9.693], [-2.541, 0.452, 9.698], [-11.166, 0.464, 9.718], [-8.828, -3.995, 9.894], [-8.814, -8.559, 9.896], [-8.833, 0.56, 9.905], [-13.122, -2.828, 9.875], [-4.516, 1.721, 9.881], [-4.525, -2.82, 9.91], [-6.236, -5.097, 10.269], [-14.821, -5.117, 10.332], [-6.221, -0.553, 10.323], [-10.532, -1.712, 10.327], [-10.513, -6.279, 10.293], [-1.915, -1.718, 10.357], [-12.493, -0.44, 10.535], [-12.476, -5.007, 10.5], [-3.88, -0.447, 10.514], [-8.189, -6.374, 10.509], [-8.182, 2.721, 10.544], [-8.192, -1.825, 10.528], [-13.258, -4.089, 11.856], [-4.682, 0.489, 11.863], [-4.754, -4.113, 11.93], [-9.034, -2.734, 11.884], [-8.968, -7.29, 11.929], [-9.024, 1.818, 11.915], [-10.929, -4.036, 12.037], [-2.349, 0.539, 12.011], [-10.976, 0.564, 12.071], [-15.214, -2.836, 11.894], [-6.663, 1.717, 12.079], [-6.688, -2.819, 12.068], [-8.351, -5.115, 12.473], [-8.317, 3.99, 12.441], [-8.405, -0.576, 12.427], [-12.725, -1.735, 12.401], [-12.661, -6.244, 12.422], [-4.107, -1.69, 12.426], [-10.383, -1.806, 12.623], [-10.349, -6.378, 12.522], [-1.727, -1.726, 12.74], [-6.11, -5.114, 12.465], [-14.585, -4.934, 12.664], [-6.001, -0.428, 12.594], [-23.815, -5.497, 14.828], [-21.523, -3.699, 14.368], [-18.996, -1.4, 14.845], [-23.12, -8.886, 14.638], [-20.653, -6.834, 15.029], [-18.456, -4.642, 14.84], [-15.742, -2.701, 14.605], [-19.928, -10.065, 14.789], [-17.692, -7.644, 14.443], [-15.09, -5.962, 14.788], [-21.426, 0.618, 14.35], [-26.241, -7.529, 14.422], [-24.766, -6.732, 17.425], [-21.832, -4.787, 17.379], [-19.076, -2.948, 17.511], [-16.382, -0.948, 17.184], [-21.865, -8.204, 17.488], [-18.925, -6.32, 17.456], [-16.189, -4.354, 17.338], [-13.444, -2.386, 17.142], [-18.882, -9.581, 17.473], [-24.655, -3.255, 17.367], [-21.783, -1.282, 17.252], [-19.149, 0.752, 17.329], [-23.819, -4.936, 19.967], [-20.948, -3.041, 19.967], [-18.077, -1.145, 19.967], [-23.819, -8.349, 19.967], [-20.948, -6.453, 19.967], [-18.077, -4.557, 19.967], [-15.206, -2.661, 19.967], [-20.948, -9.866, 19.967], [-18.077, -7.97, 19.967], [-15.206, -6.074, 19.967], [-20.948, 0.372, 19.967], [-26.69, -6.832, 19.967], [-24.776, -6.706, 22.559], [-21.905, -4.81, 22.559], [-19.034, -2.914, 22.559], [-16.163, -1.018, 22.559], [-21.905, -8.222, 22.559], [-19.034, -6.327, 22.559], [-16.163, -4.431, 22.559], [-13.293, -2.535, 22.559], [-19.034, -9.739, 22.559], [-24.776, -3.293, 22.559], [-21.905, -1.398, 22.559], [-19.034, 0.498, 22.559]]}, "structure_relaxed_by_DFT": {"cell_angstrom": [[-8.612, 4.55, 0.0], [-8.612, -9.1, 0.0], [0.0, 0.0, 28.059]], "elements": ["B", "B", "B", "B", "B", "B", "Ti", "Ti", "Ti", "Ti", "Ti", "Ti", "Ti", "Ti", "Ti", "Ti", "Ti", "Ti", "B", "B", "B", "B", "B", "B", "B", "B", "B", "B", "B", "B", "Ti", "Ti", "Ti", "Ti", "Ti", "Ti", "Ti", "Ti", "Ti", "Ti", "Ti", "Ti", "B", "B", "B", "B", "B", "B", "B", "B", "B", "B", "B", "B", "Ti", "Ti", "Ti", "Ti", "Ti", "Ti", "Ti", "Ti", "Ti", "Ti", "Ti", "Ti", "B", "B", "B", "B", "B", "B", "B", "B", "B", "B", "B", "B", "Ti", "Ti", "Ti", "Ti", "Ti", "Ti", "Ti", "Ti", "Ti", "Ti", "Ti", "Ti", "B", "B", "B", "B", "B", "B", "Sc", "Sc", "Sc", "Sc", "Sc", "Sc", "Sc", "Sc", "Sc", "Sc", "Sc", "Sc", "Sc", "Sc", "Sc", "Sc", "Sc", "Sc", "Sc", "Sc", "Sc", "Sc", "Sc", "Sc", "Sc", "Sc", "Sc", "Sc", "Sc", "Sc", "Sc", "Sc", "Sc", "Sc", "Sc", "Sc", "Sc", "Sc", "Sc", "Sc", "Sc", "Sc", "Sc", "Sc", "Sc", "Sc", "Sc", "Sc"], "positions_angstrom": [[-11.131, -2.766, 5.5], [-11.131, -7.316, 5.5], [-11.131, 1.784, 5.5], [-15.437, -4.058, 5.5], [-6.825, 0.492, 5.5], [-6.825, -4.058, 5.5], [-13.141, -3.98, 5.612], [-4.529, 0.57, 5.612], [-4.529, -3.98, 5.612], [-8.835, -2.845, 5.612], [-8.835, -7.394, 5.612], [-8.835, 1.705, 5.612], [-10.568, -0.565, 6.034], [-10.568, -5.115, 6.034], [-1.956, -0.565, 6.034], [-6.262, -6.26, 6.034], [-6.262, 2.84, 6.034], [-6.262, -1.71, 6.034], [-12.479, -1.845, 6.2], [-12.479, -6.395, 6.2], [-3.867, -1.845, 6.2], [-8.173, -4.98, 6.2], [-8.173, 4.12, 6.2], [-8.173, -0.43, 6.2], [-13.329, -2.724, 7.527], [-4.717, 1.826, 7.527], [-4.717, -2.724, 7.527], [-9.023, -4.101, 7.527], [-9.023, -8.651, 7.527], [-9.023, 0.449, 7.527], [-15.293, -3.989, 7.739], [-6.681, 0.561, 7.739], [-6.681, -3.989, 7.739], [-10.987, -2.836, 7.739], [-10.987, -7.386, 7.739], [-10.987, 1.714, 7.739], [-12.69, -0.557, 8.168], [-12.69, -5.107, 8.168], [-4.078, -0.557, 8.168], [-8.384, -6.268, 8.168], [-8.384, 2.832, 8.168], [-8.384, -1.718, 8.168], [-10.354, -0.454, 8.35], [-10.354, -5.004, 8.35], [-1.742, -0.454, 8.35], [-6.048, -6.37, 8.35], [-6.048, 2.729, 8.35], [-6.048, -1.82, 8.35], [-15.484, -2.715, 9.664], [-6.874, 1.822, 9.708], [-6.877, -2.719, 9.705], [-11.171, -4.101, 9.688], [-2.557, 0.449, 9.698], [-11.18, 0.458, 9.712], [-8.859, -3.985, 9.892], [-8.841, -8.543, 9.899], [-8.861, 0.561, 9.91], [-13.15, -2.834, 9.87], [-4.547, 1.724, 9.881], [-4.553, -2.83, 9.92], [-6.254, -5.089, 10.269], [-14.842, -5.107, 10.343], [-6.245, -0.541, 10.345], [-10.557, -1.719, 10.332], [-10.534, -6.28, 10.312], [-1.943, -1.72, 10.385], [-12.52, -0.438, 10.525], [-12.492, -4.998, 10.496], [-3.902, -0.431, 10.515], [-8.205, -6.372, 10.503], [-8.203, 2.717, 10.541], [-8.213, -1.826, 10.53], [-13.276, -4.094, 11.866], [-4.706, 0.481, 11.868], [-4.773, -4.125, 11.919], [-9.049, -2.723, 11.891], [-8.975, -7.286, 11.962], [-9.035, 1.826, 11.926], [-10.962, -4.015, 12.013], [-2.373, 0.554, 12.008], [-10.999, 0.564, 12.042], [-15.242, -2.829, 11.877], [-6.673, 1.729, 12.052], [-6.688, -2.809, 12.043], [-8.372, -5.104, 12.442], [-8.325, 3.994, 12.423], [-8.386, -0.568, 12.444], [-12.737, -1.732, 12.391], [-12.66, -6.245, 12.405], [-4.098, -1.693, 12.419], [-10.404, -1.774, 12.596], [-10.369, -6.352, 12.52], [-1.754, -1.712, 12.724], [-6.146, -5.122, 12.449], [-14.616, -4.945, 12.634], [-6.032, -0.453, 12.58], [-23.815, -5.579, 14.837], [-21.644, -3.671, 14.35], [-19.077, -1.35, 14.85], [-23.074, -8.893, 14.599], [-20.657, -6.815, 15.024], [-18.572, -4.584, 14.783], [-15.852, -2.676, 14.533], [-19.914, -10.017, 14.74], [-17.707, -7.612, 14.431], [-15.189, -5.912, 14.76], [-21.471, 0.612, 14.33], [-26.281, -7.537, 14.428], [-24.72, -6.782, 17.425], [-21.782, -4.809, 17.301], [-19.06, -2.941, 17.451], [-16.398, -0.884, 17.074], [-21.799, -8.207, 17.429], [-18.848, -6.322, 17.403], [-16.174, -4.308, 17.251], [-13.46, -2.334, 17.032], [-18.785, -9.57, 17.365], [-24.585, -3.254, 17.299], [-21.784, -1.276, 17.155], [-19.167, 0.811, 17.292], [-23.806, -4.974, 19.886], [-20.935, -3.078, 19.886], [-18.064, -1.182, 19.886], [-23.806, -8.386, 19.886], [-20.935, -6.49, 19.886], [-18.064, -4.595, 19.886], [-15.194, -2.699, 19.886], [-20.935, -9.903, 19.886], [-18.064, -8.007, 19.886], [-15.194, -6.111, 19.886], [-20.935, 0.334, 19.886], [-26.677, -6.87, 19.886], [-24.763, -6.743, 22.478], [-21.892, -4.848, 22.478], [-19.021, -2.952, 22.478], [-16.151, -1.056, 22.478], [-21.892, -8.26, 22.478], [-19.021, -6.364, 22.478], [-16.151, -4.468, 22.478], [-13.28, -2.573, 22.478], [-19.021, -9.777, 22.478], [-24.763, -3.331, 22.478], [-21.892, -1.435, 22.478], [-19.021, 0.461, 22.478]]}, "work_of_adhesion_is_capped": "The calculated work to part is larger than the metal's own work of cohesion, so the work of adhesion is the latter. The work to part is the interface's, and a margin of under about 0.1 J/m² doesn't settle which would break first.", "notes_on_the_results": {"warnings": ["The first layer's atoms have moved sideways against one another by 0.7 Å in rms, so that layer has turned or rearranged under the rest of the film, and the results are for that structure. In PET-MAD this placing takes 3.06 J/m² to part, against a median of 3.03 for all 16."]}, "run_times": ["search of a film's placings with PET-MAD (144 atoms): 78 s on 16 vCPUs (AMD EPYC).", "r²SCAN+rVV10 relaxation of a slab, 5 runs (48 to 144 atoms): 47 to 939 s each on 16 vCPUs (AMD EPYC, Intel Xeon)."]}